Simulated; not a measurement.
{"formula": "Ag4Bi3GeTe8", "space_group": "R-3m", "property": "optical response and colour of a metal", "method": {"name": "r²SCAN+rVV10", "program": "dft", "known_error": "In our tests on 21 metals, its reflectance near 633 nm missed the measured one by 4 percentage points in the median, but by 19 to 28 in copper, TiN and AuAl₂, and in an earlier test by 38 in VN."}, "notes": ["The spectrum is that of independent particles, without local fields or spin–orbit coupling. The free electrons' damping isn't calculated, but taken as 0.1 eV. The transitions between bands are smeared by 0.1 eV, and their lifetimes, which would smooth peaks and dips, are left out.", "A reflectance is a flat surface's at normal incidence, and the colour is that of its mirror reflection in daylight. They and ε are means over polarisations. The film is free-standing and has that mean ε, and the sunlight is AM1.5G. The sphere is far smaller than the wavelength, and a value for a range is a mean over photon energy.", "r²SCAN+rVV10 puts the filled d bands of Ag too high, so any transitions from them begin too low, in a true metal by some tenths of an eV.", "The lowest plasmon is taken as the first energy at which ε₁ rises through zero with an ε₂ under 2, or under 5 if that zero is sharp. The strongest peak of energy loss can lie far higher. Over 8 eV ε₁ often grazes zero, so the plasmon can be many eV wide, and another zero could have counted. Its energy hasn't been tested against measurement."], "values": {"unscreened_plasma_energy_of_free_electrons_eV": 2.6, "least_unscreened_plasma_energy_over_polarisations_eV": 2.48, "polarisation_of_plasmon_and_onset": "none, as they are those of the mean ε", "lowest_plasmon_eV": 15.2, "interband_onset_eV": null, "reflectance_percent": {"450 nm": 74, "550 nm": 72, "633 nm": 67, "650 nm": 66}, "permittivity_at_633_nm": {"ε1": 23, "ε2": 62}, "interband_ε2": {"0.5 eV": 9.8, "0.75 eV": 7.2, "1 eV": 2.6, "1.25 eV": 4.3, "1.5 eV": 17, "2 eV": 63, "3 eV": 18, "5 eV": 1.7}, "colour_CIELAB": {"L*": 87, "a*": -2, "b*": -2, "C*": 3}, "sunlight_absorbed_by_an_opaque_piece_percent": 39, "daylight_through_a_10_nm_film_percent": 6, "width_of_hyperbolic_range_eV": 0.0, "absorption_of_a_small_sphere_in_water_um2_per_um3": {"400 to 700 nm": 6.0, "700 to 1350 nm": 0.85}, "mean_interband_ε2_from_800_to_2500_nm": 7.0}, "structure": {"cell": {"a": 8.651, "c": 20.729}, "sites": [["Ag", "3a", 0, 0, 0], ["Ag", "9e", 0.5, 0, 0], ["Bi", "9d", 0.5, 0, 0.5], ["Ge", "3b", 0, 0, 0.5], ["Te", "6c", 0, 0, 0.2567], ["Te", "18h", 0.1616, 0.8384, 0.5877]], "relaxed_in": "r²SCAN+rVV10", "starting_structure": "a calculated one from the Alexandria database"}, "ground_state": {"method": "r²SCAN+rVV10", "program": "dft", "energy_above_hull_meV_per_atom": 34, "magnetic_order": "none"}, "notes_on_the_results": {"notes": ["The free electrons' plasma energy is 2.60 eV (2.7 across c and 2.5 along c). The mean ε₁ first rises through zero at 0.63 eV, but with an ε₂ of 11 that is too damped to count as a plasmon. The lowest zero that is sharp, or has little loss, is the plasmon at 15.20 eV.", "Up to 8 eV, the mean ε₂ of the transitions between bands has local peaks of 65 at 2.0 eV and 5.5 at 7.2 eV. It is already over 1 at 0.3 eV, the lowest energy that is looked at, so no onset is given. A clear window, in which it stays under 1 just above the plasmon, is looked for only where the plasmon lies under 5 eV.", "At 633 nm, depending on the polarisation, it reflects 66% across c and 69% along c, a contrast of 3 points.", "Between 0.5 and 5 eV, a small sphere of it in water absorbs with its most prominent peak at 4.94 eV, where its cross-section for each volume is 288 μm² per μm³ and ε is −3.1 + 1.6i for the polarisation that absorbs most. The sphere's plasmon needs ε₁ near −3.5 and a small ε₂.", "From 6.16 eV to 6.73 eV, ε₁ is negative for one polarisation and positive for another, and that is the widest of several such stretches. But to count as hyperbolic it has to be larger in size than ε₂ in both, and no such range is 0.05 eV wide. Within that stretch it comes nearest at 6.32 eV, where ε is −0.24 + 3.7i across c and 0.21 + 2.7i along c."]}, "run_times": {"this_property": ["r²SCAN+rVV10 single point with independent-particle optics (16 atoms, 5×5×5 k-mesh, 254 bands, k·p interpolation between the k-points): 39 s on 16 vCPUs (Intel Xeon)."]}}